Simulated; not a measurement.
{"formula": "Sc3Mg", "space_group": "P4/mmm", "property": "Bader charges", "method": {"name": "r²SCAN, with Bader's analysis of the density", "program": "our DFT code", "known_error": "In our tests on over 100 crystals, our DFT code's and VASP's mean charges of an element differed by 0.01 e in the median, and by about 0.3 e at most, in perchlorates, where our DFT code's match a calculation with all the electrons."}, "notes": ["A Bader charge is not an oxidation state: in a salt it's usually smaller, and in an alloy it also counts how the atoms share the space.", "Our own script averages the atoms' charges, and gives any maximum of the density on a bond between two like atoms of a non-metal or metalloid to those atoms.", "Electrons between the atoms, as in an electride, count as an atom's unless the density has a maximum there.", "The remaining notes are on the crystal's structure and ground state.", "r²SCAN can give a metal moments that are too large, or that the real one lacks, and can choose the wrong order."], "caution": "Some of these results are doubtful; see the notes after them.", "structure": {"cell": {"a": 3.333, "c": 8.806}, "sites": [["Sc", "1a", 0, 0, 0], ["Sc", "2h", 0.5, 0.5, 0.2547], ["Mg", "1b", 0, 0, 0.5]], "relaxed_in": "r²SCAN", "starting_structure": "a calculated one from the Alexandria database"}, "values": {"mean_charges_e": {"Sc": null, "Mg": -0.73}, "mean_basin_volumes_Å3": {"Sc": 21.5, "Mg": 28.0}, "electrons_outside_the_atoms_per_formula_unit": null}, "ground_state": {"method": "r²SCAN", "program": "our DFT code", "energy_above_hull_meV_per_atom": 23, "magnetic_order": "ferromagnetic"}, "notes_on_the_results": {"notes": ["The density has maxima away from the nuclei, whose 0.63 electrons per formula unit belong to no atom.", "Some are so faint that a small change of the density could remove them. Sc has +0.45 e with them and about +0.24 without, so its charge is not settled.", "The basins leave out 5% of the cell, where the density is under 0.001 electrons per bohr³ or belongs to no atom.", "The remaining notes are on the crystal's structure and ground state.", "Learned potentials relaxed some other structures of this formula and put them higher, and DFT didn't calculate them, so one may still be lower."]}, "run_times": {"this_property": ["Our DFT code, r²SCAN single point with Bader charges, 2 runs (4 atoms, 2,352 k-points, spin-polarised): 59 s to 1.8 min each on 4 vCPUs (AMD EPYC)."]}}